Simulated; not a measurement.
{"formula": "Sr2Au3In", "space_group": "Fmmm", "property": "orbital make-up of the electronic states", "method": {"name": "r²SCAN, with Löwdin's projections of the states", "program": "our DFT code", "known_error": "In our tests on 61 crystals, our DFT code and VASP agreed within 0.05 eV on a centre and 1 point on a share nine times in ten, but another choice of orbitals often changes a share by 10 to 60% of itself, and typically moves a centre by 0.1 eV, or by 0.3 for an early metal's d and 0.7 for a metal's p."}, "notes": ["Our DFT code projects the states on free atoms' orbitals, made orthogonal by Löwdin's method, and our own script averages over energy, so counts and shares are approximate.", "A shell's centre is the mean energy of the middle 80% of its filled states, over all its element's atoms, and its marks are the means around their 10% and 90% points. Its count includes its share of the bonds, so a formally empty shell has one too.", "Energies are from the Fermi level, and states are counted down to −12 eV, or −17 for In 5s and In 5p. A shell may have gaps between its marks, so its centre is a mean and needn't be a level. Weight in a distant band can pull a mark far out, and the centre too.", "Densities of states are of both spins, and are converged to about 5%, except beside narrow peaks and in dips. Those at the Fermi level are averaged over about 0.1 eV, so beside a steep edge they take in its tail.", "The rest of the states lies in shells that aren't named, such as most elements' outer s, or in no orbital, as between the atoms. Most metals' empty p shells aren't projected on, so their neighbours' counts and shares take in part of that weight.", "The empty d shell of Sr is projected on for the shares, and not for the counts.", "The d shell of Sr is wide enough to take in part of the neighbours' states, so its weight at the Fermi level can be too high.", "These states are calculated without spin–orbit coupling, which would split Au 5d and In 5p."], "structure": {"cell": {"a": 8.069, "b": 9.609, "c": 16.471}, "sites": [["Sr", "8f", 0.25, 0.25, 0.25], ["Sr", "8g", 0.24, 0, 0], ["Au", "8i", 0, 0, 0.1675], ["Au", "16m", 0, 0.247, 0.4157], ["In", "8i", 0, 0, 0.3336]], "relaxed_in": "r²SCAN", "starting_structure": "a calculated one from the Alexandria database"}, "values": {"filled_shells": {"Au 5d": {"electrons_per_atom": 9.8, "centre_eV": -4.42, "lower_mark_eV": -5.5, "upper_mark_eV": -3.3}, "In 5s": {"electrons_per_atom": 1.6, "centre_eV": -5.53, "lower_mark_eV": -7.4, "upper_mark_eV": -1.5}, "In 5p": {"electrons_per_atom": 2.7, "centre_eV": -2.17, "lower_mark_eV": -5.1, "upper_mark_eV": -0.2}}, "states_at_the_fermi_level_per_eV_per_atom": 0.59, "mean_states_per_eV_per_atom_in_ranges_from_the_fermi_level": {"−1.5 to 0 eV": 0.36, "−0.3 to 0 eV": 0.57, "0 to 0.3 eV": 0.51, "0 to 1.5 eV": 0.51}, "shares_at_the_fermi_level_percent": {"In 5p": 37, "Sr 4d": 30, "Au 5d": 6, "In 5s": 2, "the rest": 24}, "states_at_the_fermi_level_per_eV_per_atom_of_its_element": {"Sr 4d": 0.54, "Au 5d": 0.077, "In 5s": 0.06, "In 5p": 1.33}}, "ground_state": {"method": "r²SCAN", "program": "our DFT code", "energy_above_hull_meV_per_atom": 56, "magnetic_order": "none"}, "notes_on_the_results": {"notes": ["Within 1.5 eV of the Fermi level the density of states, per eV and atom and averaged over about 0.1 eV, is highest (0.67) at +0.75 eV. Within 1.5 eV of the Fermi level it is lowest (0.24) at −1.00 eV."]}, "run_times": {"this_property": ["Our DFT code, r²SCAN single point with density of states, 2 runs (12 atoms, 6×6×6 k-mesh, 12×12×12 k-mesh for the density of states): 71 s to 2.9 min each on 16 vCPUs (Intel Xeon).", "Of these, the runs added for the analysis of the shells (methods run: r²SCAN) used 19 vCPU-minutes.", "Of these, the runs added for the analysis of the Fermi level (methods run: r²SCAN) used 47 vCPU-minutes.", "A calculation may also rest on runs that weren't added for it."]}}